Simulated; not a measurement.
{"formula": "K2PaCl6", "space_group": "C2/m", "property": "magnetic ground state among collinear orders", "method": {"name": "r²SCAN+rVV10", "program": "dft", "known_error": "On compounds of Ce, Yb and the actinides in our tests, it told rightly whether a magnet has a net moment or is an antiferromagnet in 29 of 41, and gave moments to 30 of 43 that have no magnetic order. Its competing phases and elements may have used any of our builds. Put on one zero, their energies agreed within 0.13 meV per atom in nine of ten, but about one magnetic run in fifty ended in another state."}, "notes": ["The moments are spins alone, and a site's is that within a sphere whose radius is about 0.4 of its atom's shortest bond.", "The values with spin–orbit coupling rest on a further run, with no atom moved and the spins started along c. All the others leave it out.", "Few compounds of Pa have been made, so a missing competing phase is likelier than usual.", "A partly filled 5f shell has several states in r²SCAN, and a calculation can end in one that is up to 0.1 eV per atom above the lowest, with another gap and another ranking of the magnetic orders.", "The moments on protactinium are the spins alone, without the orbital moment, which opposes the spin and is usually as large or larger. The real moments on protactinium, and their order, may be quite different, or they may vanish.", "r²SCAN puts the filled 5f levels of protactinium too high and the empty ones too low, so the real gap may be much wider than r²SCAN's, as it was by 1.5 to 2 eV in our tests of three dioxides.", "With spin–orbit coupling a gap in r²SCAN+rVV10 is usually too narrow, so it needn't be nearer the real one than the gap without."], "caution": "Some of these results are doubtful; see the notes after them.", "values": {"magnetic_order": "ferromagnetic", "kind_of_order_is_decided_in_this_method": false, "net_moment_μB_per_formula_unit": 1.0, "magnetisation_T": 0.043, "site_moments_μB": {"Pa": 0.92}, "with_spin_orbit": {"sizes_of_spin_moments_μB": {"Pa": 0.85}, "net_spin_moment_μB_per_formula_unit": 0.94}, "without_it_on_the_same_k_points": {"sizes_of_spin_moments_μB": {"Pa": 0.92}, "net_spin_moment_μB_per_formula_unit": 1.0}, "list_of_orders": [{"order": "spins opposed in all of the Pa–Pa pairs at 7.18 Å, half at 7.21 Å, half at 7.30 Å and all at 7.42 Å", "energy_meV_per_magnetic_atom": -0.1}, {"order": "spins opposed in all of the Pa–Pa pairs at 7.18 Å, half at 7.21 Å, half at 7.30 Å and none at 7.42 Å", "energy_meV_per_magnetic_atom": 0.0}, {"order": "spins opposed in none of the Pa–Pa pairs at 7.18 Å, all at 7.21 Å, all at 7.30 Å and none at 7.42 Å", "energy_meV_per_magnetic_atom": 0.0}, {"order": "spins opposed in none of the Pa–Pa pairs at 7.18 Å, none at 7.21 Å, all at 7.30 Å and all at 7.42 Å", "energy_meV_per_magnetic_atom": 0.0}, {"order": "parallel spins", "energy_meV_per_magnetic_atom": 0}]}, "structure": {"cell": {"a": 12.499, "b": 7.182, "c": 7.415, "beta": 125.32}, "sites": [["K", "4i", 0.2401, 0, 0.7251], ["Pa", "2a", 0, 0, 0], ["Cl", "4i", 0.2504, 0, 0.1542], ["Cl", "8j", 0.0498, 0.2545, 0.2964]], "relaxed_in": "r²SCAN+rVV10", "starting_structure": "a guess, made by putting other elements into another crystal's structure, and relaxing or resizing it with learned potentials"}, "ground_state": {"method": "r²SCAN+rVV10", "program": "dft", "energy_above_hull_meV_per_atom": 15}, "notes_on_the_results": {"notes": ["By their coarse meshes of k-points, the list's energies can be several meV off.", "The crystal lies 15 meV per atom above another structure of this formula, one from Alexandria in space group P2_1/c.", "The magnetic order is undecided, since the lowest states are too close to rank with confidence. One of them has opposed spins and no net moment, and the values are for another. The spins lie 7.2 Å or more apart and hardly couple, so they would be paramagnetic at all but the lowest temperatures.", "No state is clearly lower than this one, of those found from seven collinear starts. The list's distances and energies, per Pa, are from rougher runs with fewer k-points, on the structure relaxed from parallel spins. With the full k-points, and relaxed only where that promised a gain, the best other state lies 0.1 meV per Pa lower. That is so slight that parallel spins are shown by convention. In the rougher runs, an opposed order at 0.0 meV per Pa has a gap in r²SCAN+rVV10 that is 0.06 eV wider than parallel spins'. The list leaves out further states, from 0.0 up."]}}